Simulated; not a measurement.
{"formula": "PtSe2F", "space_group": "P-1", "property": "lattice thermal conductivity", "of": {"temperature_K": 300}, "method": {"name": "the phonons' Boltzmann equation with three-phonon, four-phonon and isotope scattering, and wave-like tunnelling between branches, on forces from r²SCAN+rVV10", "program": "The DFT code, phono3py 4.13 and FourPhonon 1.3, with our own scripts for the force constants", "known_error": "In our test of r²SCAN+rVV10 near 300 K on 14 crystals of layers or chains, and none of molecules, it was typically a factor of 1.4 from the measured value, and mostly too high."}, "notes": ["The crystal is taken as perfectly ordered, and any mixing of its elements on one kind of site, as in a solid solution, would usually lower the conductivity, and greatly if their masses differ widely.", "The conductivity is a mean over directions, for the perfect lattice as it is at 0 K, whether or not that survives to this temperature.", "The force constants were fitted to the forces in 178 randomly displaced supercells, with Born charges found by perturbation theory with r²SCAN.", "Across weak bonds the value is the least sure: in three layered crystals, other random supercells moved it by 11 to 24%, and the ratio of the best direction to the worst by up to 37%.", "The strongest bonds set the cubic forces' share, which says little of a loosely held atom.", "The carriers' medians are weighted by the heat that each mode carries, and that of the free path needn't be the product of the other two. These medians follow whichever modes still carry the heat, so more scattering can raise them.", "The carriers' speed along a direction is only its part that way, and the figures that name no direction are of the mean.", "Branches are counted from the lowest at each wavevector.", "The phonons' mesh has 1,377 wavevectors, and a listed mode's share of the heat is that of all its equivalent wavevectors together. The modes nearest Γ also stand for the longer waves that the mesh misses, so their shares, and those of the lowest frequencies, depend on the mesh. The four-phonon rates are sampled at random, so the lifetime and share of a mode that is scattered mostly that way can be far off.", "Tunnelling between branches is in the conductivity, and is left out of the shares of the heat and of the medians.", "An element's sites are numbered in the order in which the structure lists them.", "Wavevectors q are in the reciprocal axes of the conventional cell.", "The values leave out spin–orbit coupling."], "caution": "The crystal's structure or ground state is in some doubt; see the notes after the results.", "values": {"conductivity_W_per_m_K": 4.1, "conductivity_by_axis_W_per_m_K": {"a": 4.8, "b": 6.3, "c": 1.1}, "principal_conductivities_W_per_m_K": [1.0, 3.7, 7.7], "isotopically_pure_conductivity_W_per_m_K": 4.2, "conductivity_in_100_nm_grains_W_per_m_K": 2.9, "conductivity_by_axis_within_one_100_nm_grain_W_per_m_K": {"a": 3.5, "b": 4.3, "c": 0.79}, "frequency_below_which_heat_is_carried_in_100_nm_grains_cm-1": {"50%": 54, "90%": 126}, "percent_of_heat_by_the_lowest_three_branches_in_100_nm_grains": 69, "lattice_thermal_diffusivity_mm2_per_s": 2.0, "isochoric_heat_capacity_MJ_per_m3_K": 2.02, "heat_carriers": {"median_free_path_nm": 28, "median_speed_km_per_s": 2.1, "median_lifetime_ps": 12, "percent_of_heat_capacity_that_carries_half_the_heat": 1.8}, "heat_carriers_along_the_best_direction": {"median_speed_km_per_s": 2.0, "median_lifetime_ps": 12, "percent_of_heat_capacity_that_carries_half_the_heat": 1.2}, "heat_carriers_along_the_worst_direction": {"median_speed_km_per_s": 0.86, "median_lifetime_ps": 22, "percent_of_heat_capacity_that_carries_half_the_heat": 0.38}, "frequency_below_which_heat_is_carried_cm-1": {"50%": 46, "90%": 111}, "percent_of_heat_by_frequency_cm-1": {"0 to 20": 14, "20 to 40": 30, "40 to 60": 24, "60 to 80": 13, "80 to 100": 7, "100 to 120": 4, "120 to 140": 3, "140 to 160": 1, "over 160": 5}, "percent_of_heat_by_branch": {"1": 16, "2": 27, "3": 33, "4": 5, "5": 5, "6": 3, "7 to 24": 10}, "modes_that_carry_the_most_heat": [{"branch": 3, "at": "q = (0, 1/9, 1/9)", "equivalent_wavevectors": 2, "frequency_cm-1": 24, "speed_km_per_s": 3.9, "lifetime_ps": 90, "percent_of_heat": 2.4}, {"branch": 3, "at": "q = (0, 1/9, 0)", "equivalent_wavevectors": 2, "frequency_cm-1": 24, "speed_km_per_s": 4.2, "lifetime_ps": 56, "percent_of_heat": 1.9}, {"branch": 3, "at": "q = (1/17, −1/9, 0)", "equivalent_wavevectors": 2, "frequency_cm-1": 34, "speed_km_per_s": 4.2, "lifetime_ps": 69, "percent_of_heat": 1.9}, {"branch": 3, "at": "q = (1/17, 0, 0)", "equivalent_wavevectors": 2, "frequency_cm-1": 20, "speed_km_per_s": 3.7, "lifetime_ps": 79, "percent_of_heat": 1.8}, {"branch": 2, "at": "q = (1/17, 1/9, 1/9)", "equivalent_wavevectors": 2, "frequency_cm-1": 17, "speed_km_per_s": 2.9, "lifetime_ps": 130, "percent_of_heat": 1.8}, {"branch": 3, "at": "q = (0, 0, 1/9)", "equivalent_wavevectors": 2, "frequency_cm-1": 13, "speed_km_per_s": 2.2, "lifetime_ps": 92, "percent_of_heat": 0.9}, {"branch": 3, "at": "q = (1/17, 0, 1/9)", "equivalent_wavevectors": 2, "frequency_cm-1": 22, "speed_km_per_s": 3.2, "lifetime_ps": 46, "percent_of_heat": 0.8}, {"branch": 2, "at": "q = (1/17, 0, 1/9)", "equivalent_wavevectors": 2, "frequency_cm-1": 14, "speed_km_per_s": 2.8, "lifetime_ps": 55, "percent_of_heat": 0.7}], "heat_capacity_weighted_anharmonic_linewidth_percent_of_frequency": 1.6, "cubic_forces_at_classical_thermal_displacements_percent_of_harmonic": 16, "four_phonon_percent_of_heat_carrying_phonons_scattering": 16, "tunnelling_percent_of_conductivity": 3}, "structure": {"cell": {"a": 3.76, "b": 6.542, "c": 6.326, "alpha": 82.42, "beta": 80.27, "gamma": 85.69}, "sites": [["Pt", "1a", 0, 0, 0], ["Pt", "1e", 0.5, 0.5, 0], ["Se", "2i", 0.0178, 0.3398, 0.7764], ["Se", "2i", 0.4224, 0.151, 0.2022], ["F", "2i", 0.2155, 0.7145, 0.443]], "relaxed_in": "r²SCAN+rVV10", "starting_structure": "a calculated one from the Alexandria database"}, "ground_state": {"method": "r²SCAN+rVV10", "program": "dft", "energy_above_hull_meV_per_atom": 115, "magnetic_order": "none"}, "notes_on_the_results": {"notes": ["The direction of the lowest principal value lies 1° from the normal to a and b.", "The conductivity would be 25% higher without four-phonon scattering, and 2% lower in the relaxation-time approximation.", "Our own correction for the longest sound waves, which phono3py's mesh samples poorly, gives 8% of the conductivity.", "The grains' walls are taken to scatter every phonon. The conductivity in grains includes 0.12 W/(m K) of tunnelling, which was calculated again with the walls' scattering added to the modes' widths. The values by axis within one grain include tunnelling.", "By the fitted force constants, the lowest optical mode at Γ is 81 cm⁻¹, with 64% of its kinetic energy on Se (62% on Se1) and 36% on F; and the lowest mode of the waves that double the cell, at q = (0, 0, 1/2), is 26 cm⁻¹, moving the atoms mostly along a, with 56% of its kinetic energy on Pt (29% on Pt2 and 27% on Pt1) and 40% on Se (21% on Se1 and 19% on Se2). Under 40 cm⁻¹ the fit can be off by tens of cm⁻¹, and can hide a weak instability. A mode can be low because its atoms are heavy, so these shares needn't show which atom is held most loosely.", "A separate calculation of its harmonic spectrum, by frozen waves, found no imaginary mode at its own wavevectors.", "The remaining notes are on the crystal's structure and ground state.", "In r²SCAN+rVV10, a gap as narrow as this crystal's is often half the real one, or less."]}, "run_times": {"this_property": ["Drawing of randomly displaced supercells: 1 s on 4 vCPUs (AMD EPYC).", "r²SCAN+rVV10 single point, 182 runs: from 9 s (24 atoms, 48 k-points) to 70 s (40 atoms, 42 k-points) on 16 vCPUs, summing to 95 min.", "r²SCAN DFPT permittivity and Born charges with their ground state (8 atoms, 270 k-points, further k-points of its own for the field's response): 1.8 min on 16 vCPUs (AMD EPYC).", "phono3py and FourPhonon, phonon Boltzmann transport with three-phonon scattering and randomly sampled four-phonon processes, after a fit of force constants to given forces (8 atoms, 1,377 three-phonon q-points): 8.0 min on 16 vCPUs (AMD EPYC).", "Together these used 28 vCPU-hours."]}}